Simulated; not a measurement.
{"formula": "Tb4GaSbS9", "space_group": "Aea2", "property": "the gap and the moments in a hybrid functional", "method": {"name": "a hybrid functional, starting from the crystal as relaxed in r²SCAN", "program": "dft", "settings": {"hybrid": "B3LYP"}, "run_in": "B3LYP", "as_run": ["The DFT code calculated the crystal as relaxed in r²SCAN, with no atom moved, in B3LYP, which has 20% exact exchange at every range, with parameters fitted to molecules."], "in_general": "Bands and any moments are made self-consistent in the hybrid from the ground state's magnetic order, with atoms held and without spin–orbit coupling. The less a crystal screens, the more exact exchange it needs. In our tests against 125 nonmagnetic solids' measured gaps, HSE06 was mostly nearer where PBE0 gave under 5 eV, which averaged 0.5 too wide. PBE0 was nearer above. Beyond 6.5 eV both fell short. The DFT code gives the levels and the moments, and our own scripts find the band edges among them.", "caveats": ["The 4f electrons of Tb are held in the core, so these bands lack their levels, some of which may really lie inside a gap.", "Our PAW files hold the 4f electrons of Tb in the core, as those of a trivalent ion, so its 4f moments and levels are left out unless a method treats that shell by name."]}, "notes": ["The DFT code calculated the crystal as relaxed in r²SCAN, with no atom moved, in B3LYP, which has 20% exact exchange at every range, with parameters fitted to molecules.", "The 4f electrons of Tb are held in the core, so these bands lack their levels, some of which may really lie inside a gap."], "values": {"band_gap_by_B3LYP_in_eV": 3.53}, "structure": {"cell": {"a": 13.535, "b": 13.895, "c": 14.151}, "sites": [["Tb", "8b", 0.0997, 0.1719, 0], ["Tb", "8b", 0.104, 0.1096, 0.4526], ["Tb", "8b", 0.1857, 0.1661, 0.7187], ["Tb", "8b", 0.1878, 0.3904, 0.4916], ["Ga", "8b", 0.0906, 0.3949, 0.2272], ["Sb", "8b", 0.114, 0.4207, 0.7635], ["S", "4a", 0, 0, 0.0078], ["S", "4a", 0, 0, 0.6349], ["S", "8b", 0.0125, 0.1927, 0.8199], ["S", "8b", 0.0694, 0.2538, 0.5751], ["S", "8b", 0.0816, 0.0941, 0.2561], ["S", "8b", 0.0997, 0.4093, 0.9361], ["S", "8b", 0.1886, 0.3011, 0.1324], ["S", "8b", 0.1972, 0.4867, 0.3154], ["S", "8b", 0.2444, 0.2324, 0.3868], ["S", "8b", 0.2466, 0.0579, 0.0711]], "relaxed_in": "r²SCAN", "starting_structure": "a measured one from the Crystallography Open Database"}, "notes_on_the_results": {"notes": ["Band gap (B3LYP): 3.53 eV, indirect, from a point near k = (0.35, 0.03, 0) to the zone-boundary point k = (0, 0, 1). The least direct gap is 3.58 eV, at a point near k = (0.28, 0, 0.01). r²SCAN's own gap is 2.60 eV, and its least direct gap is 2.65 eV. Here k is in the reciprocal axes of the conventional cell."]}, "run_times": {"this_calculation": ["B3LYP single point with band energies (60 atoms, 4 k-points, bands at 6 k-points): 19 min on 32 vCPUs (Intel Xeon)."]}}